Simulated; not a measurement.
{"formula": "Rb5AuO2Se", "space_group": "P4/mmm", "property": "Bader charges", "method": {"name": "r²SCAN+rVV10, with Bader's analysis of the density", "program": "our DFT code", "known_error": "In our tests on over 100 crystals, our DFT code's and VASP's mean charges of an element differed by 0.01 e in the median, and by about 0.3 e at most, in perchlorates, where our DFT code's match a calculation with all the electrons."}, "notes": ["A Bader charge is not an oxidation state: in a salt it's usually smaller, and in an alloy it also counts how the atoms share the space.", "Our own script averages the atoms' charges, and gives any maximum of the density on a bond between two like atoms of a non-metal or metalloid to those atoms.", "The values leave out spin–orbit coupling.", "The remaining notes are on the crystal's structure and ground state.", "In our tests on compounds of Rh, Ir, Pd, Pt or Au with oxygen or a halogen, the gap in r²SCAN+rVV10 was typically 30 to 50% narrower than HSE06's, which may itself be too wide.", "With spin–orbit coupling a gap in r²SCAN+rVV10 is usually too narrow, so it needn't be nearer the real one than the gap without."], "values": {"mean_charges_e": {"Rb": 0.79, "Au": 0.05, "O": -1.24, "Se": -1.51}, "mean_basin_volumes_Å3": {"Rb": 28.4, "Au": 39.0, "O": 15.8, "Se": 52.4}}, "structure": {"cell": {"a": 5.518, "c": 9.347}, "sites": [["Rb", "1a", 0, 0, 0], ["Rb", "4i", 0, 0.5, 0.2538], ["Au", "1b", 0, 0, 0.5], ["O", "2g", 0, 0, 0.2863], ["Se", "1c", 0.5, 0.5, 0]], "relaxed_in": "r²SCAN+rVV10", "starting_structure": "a calculated one from the Alexandria database"}, "ground_state": {"method": "r²SCAN+rVV10", "program": "our DFT code", "energy_above_hull_meV_per_atom": 1, "magnetic_order": "none"}, "notes_on_the_results": {"notes": ["The basins leave out 7% of the cell, where the density is under 0.001 electrons per bohr³."]}, "run_times": {"this_property": ["Our DFT code, r²SCAN+rVV10 single point with Bader charges (9 atoms, 128 k-points): 25 s on 4 vCPUs (Intel Xeon)."]}}